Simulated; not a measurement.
{"formula": "Ca12P6N", "space_group": "R-3", "property": "magnetic moments under pressure", "method": {"name": "r²SCAN+rVV10, from cells of slightly less and more volume with the shape and atoms relaxed, at 0 K", "program": "dft", "known_error": "In our tests of r²SCAN on three strongly magnetic metals, the net moment's fall with pressure was within 12% of the measured one in two of them, but three times too small in YFe₂, and in 29 crystals whose d ln m/d ln V was 1 or more, another meta-GGA found no magnetic order in half, and typically differed by a factor of two in the rest."}, "caution": "Some of these results are doubtful; see the notes after them.", "structure": {"cell": {"a": 12.228, "c": 11.702}, "sites": [["Ca", "18f", 0.0366, 0.2199, 0.402], ["Ca", "18f", 0.0452, 0.1953, 0.8933], ["P", "18f", 0.0534, 0.2663, 0.6567], ["N", "3a", 0, 0, 0]], "relaxed_in": "r²SCAN+rVV10", "starting_structure": "a calculated one from the Alexandria database"}, "values": {"log_moment_slope_with_log_volume": 0.21, "hydrostatic_bulk_modulus_GPa": 48.1}, "ground_state": {"method": "r²SCAN+rVV10", "program": "dft", "energy_above_hull_meV_per_atom": 88, "magnetic_order": "ferromagnetic", "kind_of_order_is_decided_in_this_method": false}, "notes_on_the_results": {"notes": ["With 2% less and more volume (steps of 0.02 in ln V), and the shape and atoms relaxed, in the same magnetic order, the pressure changes by +1.00 and −0.92 GPa, which is a bulk modulus of 48.1 GPa. Each 1% of volume changes a by 0.34% and c by 0.33%.", "The integral of the spin density's size, which is 0.16 μB per atom, changes by −0.58% when squeezed and by +0.27% when stretched, so d ln m/d ln V is 0.21. The net moment changes by −0.021 and +0.012 μB per formula unit.", "Its elastic constants didn't settle whether the structure is mechanically stable, and these results are for it with its symmetry kept.", "The remaining notes are on the crystal's structure and ground state.", "The magnetic order is undecided, since the lowest states are too close to rank with confidence. DFT often gives a metal weak moments that the real one lacks, so this one's may not be real."]}, "run_times": {"this_property": ["r²SCAN+rVV10 relaxation in a fixed cell, 5 runs (19 atoms, 160 k-points, spin-polarised): from 25 s to 75 s (both of those: 3 steps) on 16 vCPUs, summing to 3.4 min."]}}